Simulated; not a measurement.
{"formula": "Cs4PtH6", "space_group": "Im-3m", "property": "magnetic ground state among collinear orders", "method": {"name": "r²SCAN+rVV10", "program": "dft", "known_error": "On metals with no moment on V to Ni or in an f shell in our tests, it told rightly whether a magnet has a net moment or is an antiferromagnet in 4 of 7, gave moments to 7 of 18 that have no magnetic order, and made weak magnets' moments several times too large. Its competing phases and elements may have used any of our builds. Put on one zero, their energies agreed within 0.13 meV per atom in nine of ten, but about one magnetic run in fifty ended in another state."}, "notes": ["The moments are spins alone, and a site's is that within a sphere whose radius is about 0.4 of its atom's shortest bond.", "The values with spin–orbit coupling rest on a further run, with no atom moved and the spins started along c. All the others leave it out.", "The polarisation is averaged over about 0.1 eV.", "r²SCAN+rVV10 can give a metal moments that are too large, or that the real one lacks, and can choose the wrong order."], "caution": "Some of these results are doubtful; see the notes after them.", "structure": {"cell": {"a": 8.827}, "sites": [["Cs", "8c", 0.25, 0.25, 0.25], ["Pt", "2a", 0, 0, 0], ["H", "12e", 0.1871, 0, 0]], "relaxed_in": "r²SCAN+rVV10", "starting_structure": "a calculated one, made by putting other elements into a structure from the Materials Project or the Crystallography Open Database and relaxing it with the learned potential PET-OMat"}, "values": {"magnetic_order": "ferromagnetic", "kind_of_order_is_decided_in_this_method": true, "net_moment_μB_per_formula_unit": 1.53, "magnetisation_T": 0.052, "site_moments_μB": {"Cs": 0.03, "Pt": 0.03}, "spin_polarisation_at_fermi_level_percent": 70, "with_spin_orbit": {"net_spin_moment_μB_per_formula_unit": 1.41}, "without_it_on_the_same_k_points": {"net_spin_moment_μB_per_formula_unit": 1.41}, "list_of_orders": [{"order": "parallel spins", "energy_meV_per_magnetic_atom": 0}, {"order": "no moments", "energy_meV_per_magnetic_atom": 80}]}, "ground_state": {"method": "r²SCAN+rVV10", "program": "dft", "energy_above_hull_meV_per_atom": 73}, "notes_on_the_results": {"notes": ["By their coarse meshes of k-points, the list's energies can be several meV off.", "This is the lowest state found from five collinear starts. The list's distances and energies, per Pt, are from rougher runs with fewer k-points, on the structure relaxed from parallel spins. With the full k-points, and relaxed only where that promised a gain, the best other state lies 68 meV per Pt higher. Most of the moment lies outside the spheres of the atoms that count as magnetic, so these energies aren't couplings between those atoms' spins."]}}